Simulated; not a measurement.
{"title": "On GaF₃(01-12) at its fivefold site, one Ga atom takes 3 OCH₃ in exchange for the surface's halide", "sort": "ligand exchange", "process": "A model of a step in thermal atomic layer etching. Materials and reagents are varied systematically, so this pair needn't be a known or workable etch.", "surface": "GaF₃(01-12) at its fivefold site. The reacting atom is one of the top Ga atoms, chosen for its low coordination. It starts with 5 F as neighbours, of which no F is terminal.", "notation": "Each energy is that of its equation's right side less the left, so it's negative where energy is released. What isn't in square brackets is a gas.", "series": [{"series": "On fluorides and fluorinated surfaces, a metal atom takes 3 OCH₃ in exchange for the surface's halide", "what_changes": "the surface", "here": "GaF₃(01-12) at its fivefold site"}, {"series": "On surfaces of GaF₃, a metal atom takes 3 OCH₃ in exchange for the surface's halide", "what_changes": "the face or the site", "here": "GaF₃(01-12) at its fivefold site"}, {"series": "On the fivefold site of the (01-12) face of a trifluoride of corner-sharing octahedra, a metal atom takes 3 OCH₃ in exchange for the surface's halide", "what_changes": "the compound", "here": "GaF₃"}, {"series": "On GaF₃(01-12) at its fivefold site, one Ga atom takes 3 of an anionic ligand in exchange for the surface's halide", "what_changes": "the ligand", "here": "OCH₃"}, {"series": "On GaF₃(01-12) at its fivefold site, one Ga atom takes one OCH₃ after another", "what_changes": "their number", "here": 3}, {"series": "On fluorides and fluorinated surfaces, a metal atom takes as many OCH₃ as its valence", "what_changes": "the surface", "here": "GaF₃(01-12) at its fivefold site"}], "method": {"slab": "The slab was cut from the crystal, at r²SCAN+rVV10's lattice, as a stoichiometric and nonpolar one whose ending the learned potential PET-MAD chose. Both its sides were relaxed in r²SCAN+rVV10 before its lowest atoms were held. For this record DFT relaxed all but the 56 held atoms of the slab's 192 (Ga₄₈F₁₄₄), in a periodic cell of 14.21 by 14.21 Å at 86° (2.01 nm²) that is 30 Å high.", "dft": "Plane-wave PAW DFT in our DFT code, with a cutoff of 570 eV (around which the plane waves fade out), the Γ point alone, Gaussian smearing of 0.02 eV and a dipole correction. Each gas is one molecule in a box, at the same cutoff. Structures were converged on r²SCAN+rVV10's own forces, to 0.03 eV/Å unless a doubt says otherwise, by our optimiser, in which a learned potential only chooses the next point. Each energy is then a single point with a search for lower electronic states, magnetic ones included. The values in HSE06-D3(BJ), rev-vdW-DF2, RPBE and ωB97M-V are such single points on r²SCAN+rVV10's structures, and not those methods' own minima or saddles. RPBE has no dispersion term, so can put a state that dispersion binds, as it does a large adsorbed molecule, far too high.", "search": "Each changed surface was searched with the potential PET-MAD-S 1.6, learned from r²SCAN without spin, with D3(BJ) added, in 432 to 480 relaxations from random starts, short hot dynamics, ligands placed anew and hops of anions. Only forms in which every ligand is whole and bonded to the reacting atom, and no other metal atom has moved by over 1.6 Å, were counted. Those counts include a deeper search, from new starts and with more moves of anions, for the surface with 2 OCH₃ on its Ga atom and 2 F fewer, the surface with 3 OCH₃ on its Ga atom and 3 F fewer and the surface without its Ga atom and 3 F. The vacancy was also searched without the limit on moves. More starts were then made from these states' forms and their relatives' (with other ligands, or more or fewer, on this slab or a like one), and most were first relaxed and ranked with a second learned potential. Such a start led DFT to the given form of [the surface without its Ga atom and 3 F, with its other metal atoms free to change sites]. This record's counts and times leave out that ranking, and the starts that weren't kept. Molecules' shapes and spins were searched with the learned potential OrbMol-v2. DFT relaxed the lowest one or few of each, and its own lowest is given. A lower form may exist.", "crystal": "The bulk crystal is GaF₃ in the space group R-3c, relaxed in r²SCAN+rVV10, with a 5×5×5 mesh of k-points."}, "known_errors": ["This sort missed our check against the temperatures at which chlorosilanes and TiCl₄ begin to etch fluoride powders, which tests only an order. Over 17 cases, the energy of an atom's whole removal from one flat face in r²SCAN+rVV10 put 28 of 38 like pairs (74%) in the measured order, where the mark was 75% and chance gives 50%. Those cases rest on seven slabs, and no other ligand or sort of surface was tested.", "A search with twice the effort and another seed led DFT to a form of one of the changed surfaces over 0.1 eV lower in 11 of 46 repeated cases (by up to 1.33 eV). Those repeats were made without any deeper search. On halides, slabs with 1.5 to 2.1 times the atoms changed 12 cases' energies by 0.076 eV on average (2.1% of their mean size), and by at most 0.22. VASP, on the same structures and where it found the same total moments, changed 26 cases' energies by 0.035 eV on average (1.3% of their mean size), and by at most 0.18. A finer k-mesh changed 24 cases' energies by 0.007 eV on average (0.2% of their mean size), and by at most 0.08.", "With two or more ligands on the atom, one search alone can miss a far lower form. ", "Molecules and crystals passed our check of the changes between like cases, against measured or tabulated enthalpies, which include the vibrations that these energies lack. r²SCAN+rVV10's mean errors, with their shares of the enthalpies' mean size, were 0.17 eV (5%) for 19 sublimations of halides, 0.10 eV (9%) for 13 gaseous dimers and adducts, 0.31 eV (33%) for 9 gas reactions that each exchange two to four F for Cl (half of it from InF₃ alone) and 0.33 eV (35%) for 4 reactions that form gaseous acetylacetonates. In the first two groups its values mostly lie above the enthalpies. On r²SCAN+rVV10's structures the four shares were 4, 8, 50 and 52% in HSE06-D3(BJ); 11, 10, 39 and 46% in rev-vdW-DF2; 43, 42, 41 and 53% in RPBE; 4, 5, 35 and 24% in ωB97M-V.", "Energies are electronic ones, extrapolated to no smearing, with no zero-point, thermal or entropy terms and no spin–orbit coupling. They hold for this slab and coverage, and the slab's size wasn't varied for this case.", "These are differences between minima. No barrier was calculated, nor any decomposition of the ligands, and each gas is the one written molecule, though some would condense or form larger ones."], "values": [{"quantity": "energy to take up the last ligand from its acid", "definition": "[the surface with 2 OCH₃ on its Ga atom and 2 F fewer] + CH₃OH → [the surface with 3 OCH₃ on its Ga atom and 3 F fewer] + HF", "eV": {"r²SCAN+rVV10": 0.56, "HSE06-D3(BJ)": 0.65, "rev-vdW-DF2": 0.53, "RPBE": 1.07, "ωB97M-V": 0.5}, "agreement": "The 4 methods with dispersion agree on the sign, and span 0.15 eV, or 27% of r²SCAN+rVV10's value. RPBE, without dispersion, has the same sign as r²SCAN+rVV10."}, {"quantity": "energy for the atom to leave with its ligands", "definition": "[the surface with 3 OCH₃ on its Ga atom and 3 F fewer] → [the surface without its Ga atom and 3 F] + Ga(OCH₃)₃", "eV": {"r²SCAN+rVV10": 4.99, "HSE06-D3(BJ)": 4.34, "rev-vdW-DF2": 3.97, "RPBE": 1.39, "ωB97M-V": 4.93}, "agreement": "The 4 methods with dispersion agree on the sign, and span 1.02 eV, or 20% of r²SCAN+rVV10's value. RPBE, without dispersion, has the same sign as r²SCAN+rVV10."}, {"quantity": "energy for the atom to leave as its plain halide", "definition": "[the starting surface] → [the surface without its Ga atom and 3 F] + GaF₃", "eV": {"r²SCAN+rVV10": 4.76, "HSE06-D3(BJ)": 4.23, "rev-vdW-DF2": 3.73, "RPBE": 2.28, "ωB97M-V": 4.55}, "agreement": "The 4 methods with dispersion agree on the sign, and span 1.03 eV, or 22% of r²SCAN+rVV10's value. RPBE, without dispersion, has the same sign as r²SCAN+rVV10."}, {"quantity": "energy of the whole removal from this site", "definition": "[the starting surface] + 3 CH₃OH → [the surface without its Ga atom and 3 F] + Ga(OCH₃)₃ + 3 HF", "eV": {"r²SCAN+rVV10": 5.57, "HSE06-D3(BJ)": 5.01, "rev-vdW-DF2": 4.46, "RPBE": 3.26, "ωB97M-V": 5.34}, "agreement": "The 4 methods with dispersion agree on the sign, and span 1.11 eV, or 20% of r²SCAN+rVV10's value. RPBE, without dispersion, has the same sign as r²SCAN+rVV10."}, {"quantity": "energy of the vacancy's healing", "definition": "[the surface without its Ga atom and 3 F] → [the surface without its Ga atom and 3 F, with its other metal atoms free to change sites]", "eV": {"r²SCAN+rVV10": -1.06, "HSE06-D3(BJ)": -1.05, "rev-vdW-DF2": -1.06, "RPBE": -1.36, "ωB97M-V": -1.1}, "agreement": "The 4 methods with dispersion agree on the sign, and span 0.05 eV, or 5% of r²SCAN+rVV10's value. RPBE, without dispersion, has the same sign as r²SCAN+rVV10."}, {"quantity": "energy of the whole removal from the bulk crystal", "definition": "[one Ga atom's share of the bulk crystal] + 3 CH₃OH → Ga(OCH₃)₃ + 3 HF", "eV": {"r²SCAN+rVV10": 3.74, "HSE06-D3(BJ)": 3.31, "rev-vdW-DF2": 2.95, "RPBE": 2.12, "ωB97M-V": 3.55}, "agreement": "The 4 methods with dispersion agree on the sign, and span 0.79 eV, or 21% of r²SCAN+rVV10's value. RPBE, without dispersion, has the same sign as r²SCAN+rVV10."}, {"quantity": "dimerisation energy of the product", "definition": "2 Ga(OCH₃)₃ → (Ga(OCH₃)₃)₂", "eV": {"r²SCAN+rVV10": -2.2, "HSE06-D3(BJ)": -2.07, "rev-vdW-DF2": -1.85, "RPBE": -1.21, "ωB97M-V": -2.17}, "agreement": "The 4 methods with dispersion agree on the sign, and span 0.35 eV, or 16% of r²SCAN+rVV10's value. RPBE, without dispersion, has the same sign as r²SCAN+rVV10."}, {"quantity": "energy to take up the last ligand from another reagent", "definition": "[the surface with 2 OCH₃ on its Ga atom and 2 F fewer] + Si(CH₃)₃(OCH₃) → [the surface with 3 OCH₃ on its Ga atom and 3 F fewer] + SiF(CH₃)₃", "eV": {"r²SCAN+rVV10": 0.01, "HSE06-D3(BJ)": 0.14, "rev-vdW-DF2": 0.03, "RPBE": 0.46, "ωB97M-V": -0.01}, "agreement": "The 4 methods with dispersion lie on both sides of zero, and span 0.15 eV."}, {"quantity": "energy of the whole removal from this site by that reagent", "definition": "[the starting surface] + 3 Si(CH₃)₃(OCH₃) → [the surface without its Ga atom and 3 F] + Ga(OCH₃)₃ + 3 SiF(CH₃)₃", "eV": {"r²SCAN+rVV10": 3.93, "HSE06-D3(BJ)": 3.48, "rev-vdW-DF2": 2.96, "RPBE": 1.42, "ωB97M-V": 3.79}, "agreement": "The 4 methods with dispersion agree on the sign, and span 0.97 eV, or 25% of r²SCAN+rVV10's value. RPBE, without dispersion, has the same sign as r²SCAN+rVV10."}], "notes": ["In the search for the surface with 2 OCH₃ on its Ga atom and 2 F fewer, the learned potential met a form 0.35 eV below its own lowest, in which a ligand was no longer bonded to the reacting atom, and which DFT didn't calculate. That form was passed over, so the state may be metastable.", "In the search for the surface with 3 OCH₃ on its Ga atom and 3 F fewer, the learned potential met a form 0.39 eV below its own lowest, in which a ligand broke up or bonded to another atom than a metal's, and which DFT didn't calculate. That form was passed over, so the state may be metastable.", "The energies of leaving and removal are to the vacancy at the atom's own site. Adding the energy of healing gives them once its neighbours have moved."], "states": {"about": "All of these are r²SCAN+rVV10's, unless a key names another method. An atom's number is its place in the cell, and a bonded neighbour is any atom within about 1.3 times the sum of the covalent radii. A slab's gap and edges are those of the whole thin slab at its k-points, surface states and underside included, so they aren't the material's own. Where a molecule has no bound empty level, its LUMO is a state of its box. The dipole is the whole cell's, and is positive where its positive end is on top. Numbers differ from state to state. Positions are those of the reacting atom, its ligands and their bonded neighbours, or of the atoms around a vacancy, with the vacuum along +z.", "each": [{"state": "the starting surface", "formula": "Ga₄₈F₁₄₄", "bonded_neighbours_Å": {"Ga44": "F173 1.83, F96 1.84, F172 1.84, F171 1.85, F175 1.85"}, "bonds_that_tie_it_to_the_surface_Å": {"Ga44": [1.83, 1.84, 1.84, 1.85, 1.85]}, "bader_charges_e": {"Ga44": 2.23}, "gap_eV": {"r²SCAN+rVV10": 4.49, "HSE06-D3(BJ)": 6.03}, "band_edges_from_the_vacuum_eV": {"r²SCAN+rVV10": {"highest_filled": -10.25, "lowest_empty": -5.76}, "HSE06-D3(BJ)": {"highest_filled": -11.43, "lowest_empty": -5.4}}, "dipole_e_Å": 0.0, "positions_Å": "Ga44 1.17 7.77 14.68; F96 -0.48 7.32 15.37; F171 2.97 8.10 14.45; F172 1.01 9.45 15.44; F173 0.60 8.18 12.99; F175 1.55 5.98 14.48"}, {"state": "the surface with 2 OCH₃ on its Ga atom and 2 F fewer", "formula": "Ga₄₈C₂H₆O₂F₁₄₂", "other_starts_relaxed_by_dft_lie_higher_by_eV": [0.06, 0.11, 0.18], "bonded_neighbours_Å": {"Ga44": "F171 1.84, F173 1.90, F170 1.91, O191 1.89, O196 1.89"}, "bonds_that_tie_it_to_the_surface_Å": {"Ga44": [1.84, 1.9, 1.91]}, "ligands'_bonds_to_metal_atoms_Å": ["OCH₃: O191–Ga44 1.89, O191–Ga48 1.92", "OCH₃: O196–Ga15 1.92, O196–Ga44 1.89"], "rise_from_its_starting_place_Å": 0.14, "bader_charges_e": {"Ga44": 2.14, "O191": -1.2, "O196": -1.2, "sum over the ligands": -1.19}, "gap_eV": {"r²SCAN+rVV10": 3.54, "HSE06-D3(BJ)": 4.83}, "dipole_e_Å": 0.62}, {"state": "the surface with 3 OCH₃ on its Ga atom and 3 F fewer", "formula": "Ga₄₈C₃H₉O₃F₁₄₁", "other_starts_relaxed_by_dft_lie_higher_by_eV": [0.23], "bonded_neighbours_Å": {"Ga44": "O195 1.93, O190 1.96, O200 2.15, F170 1.94, F171 1.95, F173 1.97"}, "bonds_that_tie_it_to_the_surface_Å": {"Ga44": [1.94, 1.95, 1.97]}, "ligands'_bonds_to_metal_atoms_Å": ["OCH₃: O190–Ga15 1.95, O190–Ga44 1.96", "OCH₃: O195–Ga44 1.93, O195–Ga48 1.89", "OCH₃: O200–Ga44 2.15, O200–Ga46 1.90"], "rise_from_its_starting_place_Å": 0.28, "bader_charges_e": {"Ga44": 2.13, "O190": -1.2, "O195": -1.2, "O200": -1.19, "sum over the ligands": -1.83}, "gap_eV": {"r²SCAN+rVV10": 3.34, "HSE06-D3(BJ)": 4.63}, "band_edges_from_the_vacuum_eV": {"r²SCAN+rVV10": {"highest_filled": -8.14, "lowest_empty": -4.81}, "HSE06-D3(BJ)": {"highest_filled": -9.06, "lowest_empty": -4.42}}, "dipole_e_Å": 1.12, "positions_Å": "Ga15 -2.25 7.79 15.12; Ga44 1.35 7.90 14.96; Ga46 4.47 7.71 14.95; Ga48 1.46 11.42 15.06; F170 2.95 8.34 13.96; F171 0.61 8.06 13.17; F173 1.65 5.99 14.62; O190 -0.42 7.37 15.65; C191 -0.44 6.83 17.00; H192 -0.95 5.87 17.00; H193 0.58 6.65 17.34; H194 -0.96 7.51 17.66; O195 1.04 9.67 15.66; C196 0.56 9.69 17.03; H197 -0.52 9.56 17.05; H198 1.03 8.88 17.59; H199 0.83 10.63 17.49; O200 3.08 7.79 16.24; C201 3.20 7.06 17.48; H202 4.25 6.99 17.77; H203 2.67 7.61 18.26; H204 2.79 6.06 17.39"}, {"state": "CH₃OH", "formula": "CH₄O", "bonded_neighbours_Å": {"H1": "O2 0.96"}, "bader_charges_e": {"H1": 0.56, "O2": -1.11}}, {"state": "HF", "formula": "HF", "bonded_neighbours_Å": {"H1": "F2 0.92"}, "bader_charges_e": {"H1": 0.72, "F2": -0.72}}, {"state": "the surface without its Ga atom and 3 F", "formula": "Ga₄₇F₁₄₁", "other_starts_relaxed_by_dft_lie_higher_by_eV": [0.08, 0.1, 0.12, 0.19], "bonded_neighbours_Å": {"F170": "Ga40 1.77", "F172": "Ga44 1.72", "F95": "Ga15 1.73", "Ga47": "F180 1.72, F158 1.84, F173 1.89, F166 1.92, F76 1.93", "Ga44": "F172 1.72, F168 1.85, F169 1.89, F98 1.91, F171 1.92", "Ga45": "F179 1.72, F140 1.83, F127 1.86, F148 1.94, F167 1.97", "Ga31": "F174 1.86, F138 1.87, F141 1.90, F139 1.91, F137 1.92, F140 1.94"}, "gap_eV": {"r²SCAN+rVV10": 4.33, "HSE06-D3(BJ)": 5.87}, "dipole_e_Å": 0.64, "positions_Å": "Ga31 8.52 7.81 14.83; Ga44 1.09 4.17 14.93; Ga45 5.00 7.67 15.12; Ga47 1.45 11.27 14.92; F95 12.64 7.85 16.36; F170 0.66 8.26 12.97; F172 1.39 5.84 15.25"}, {"state": "Ga(OCH₃)₃", "formula": "GaC₃H₉O₃", "other_starts_relaxed_by_dft_lie_higher_by_eV": [0.08], "bonded_neighbours_Å": {"Ga1": "O2 1.76, O12 1.76, O7 1.76"}, "bader_charges_e": {"Ga1": 1.86, "O2": -1.18, "O7": -1.18, "O12": -1.18}, "homo_lumo_gap_eV": {"r²SCAN+rVV10": 5.12, "HSE06-D3(BJ)": 6.21}, "positions_Å": "Ga1 8.48 8.50 9.61; O2 8.95 7.18 8.54; C3 9.52 7.47 7.26; H4 8.90 7.03 6.48; H5 9.62 8.54 7.07; H6 10.51 7.01 7.21; O7 8.72 10.17 9.11; C8 8.36 11.24 9.98; H9 7.83 10.90 10.88; H10 9.26 11.78 10.29; H11 7.71 11.93 9.44; O12 7.77 8.15 11.18; C13 7.57 6.80 11.59; H14 6.50 6.62 11.73; H15 7.95 6.07 10.86; H16 8.08 6.63 12.54"}, {"state": "GaF₃", "formula": "GaF₃", "bonded_neighbours_Å": {"Ga1": "F4 1.72, F2 1.72, F3 1.72"}, "bader_charges_e": {"Ga1": 2.07, "F4": -0.69}}, {"state": "the surface without its Ga atom and 3 F, with its other metal atoms free to change sites", "formula": "Ga₄₇F₁₄₁", "other_starts_relaxed_by_dft_lie_higher_by_eV": [0.74, 0.94, 0.95, 1.15, 1.26], "bonded_neighbours_Å": {"F172": "Ga45 1.95, Ga44 1.96", "Ga45": "F95 1.85, F170 1.86, F169 1.90, F172 1.95, F97 1.98, F96 1.99", "F169": "Ga45 1.90, Ga47 1.97", "F170": "Ga45 1.86, Ga40 1.89", "F95": "Ga45 1.85, Ga15 1.92", "Ga15": "F174 1.71, F179 1.89, F99 1.90, F177 1.91, F95 1.92", "Ga31": "F139 1.72, F138 1.84, F137 1.90, F166 1.91, F127 2.01", "Ga16": "F102 1.85, F101 1.87, F100 1.89, F177 1.90, F99 1.91, F98 1.93"}, "gap_eV": {"r²SCAN+rVV10": 4.44, "HSE06-D3(BJ)": 5.98}, "dipole_e_Å": 0.3}, {"state": "(Ga(OCH₃)₃)₂", "formula": "Ga₂C₆H₁₈O₆", "other_starts_relaxed_by_dft_lie_higher_by_eV": [0.11], "bonded_neighbours_Å": {"Ga1": "O12 1.77, O2 1.78, O7 1.91, O18 1.93", "Ga17": "O28 1.77, O23 1.78, O18 1.91, O7 1.93"}, "bader_charges_e": {"Ga1": 1.94, "Ga17": 1.94, "O28": -1.2}}, {"state": "Si(CH₃)₃(OCH₃)", "formula": "SiC₄H₁₂O", "bonded_neighbours_Å": {"Si1": "O14 1.65, C6 1.86, C10 1.87, C2 1.87"}, "bader_charges_e": {"Si1": 3.05, "C10": -0.73, "O14": -1.42}}, {"state": "SiF(CH₃)₃", "formula": "SiC₃H₉F", "bonded_neighbours_Å": {"Si1": "F2 1.61, C11 1.86, C3 1.86, C7 1.86"}, "bader_charges_e": {"Si1": 3.06, "F2": -0.88, "C11": -0.75}}]}, "run_times": ["r²SCAN+rVV10 relaxation in our DFT code, with the learned potential PET-MAD choosing the steps, 18 runs (188 to 204 atoms): 59 to 462 s each on 16 vCPUs (AMD EPYC, AMD EPYC 9755, Intel Xeon).", "r²SCAN+rVV10 single point in our DFT code, with a search for lower electronic states, 18 runs (188 to 204 atoms): 98 to 469 s each on 16 vCPUs (AMD EPYC, AMD EPYC 9755, Intel Xeon).", "search for low forms with the learned potential PET-MAD and D3(BJ), 9 runs (188 to 204 atoms): 2,524 to 6,002 s each on 16 vCPUs (AMD EPYC, Intel Xeon).", "search for low forms with the learned potential PET-MAD and D3(BJ) (192 atoms): 2,441 s on 32 vCPUs (Intel Xeon).", "rev-vdW-DF2 single point in our DFT code, with a search for lower electronic states, 5 runs (188 to 204 atoms): 71 to 261 s each on 16 vCPUs (AMD EPYC, AMD EPYC 9755, Intel Xeon).", "RPBE single point in our DFT code, with a search for lower electronic states, 5 runs (188 to 204 atoms): 50 to 193 s each on 16 vCPUs (AMD EPYC, AMD EPYC 9755, Intel Xeon).", "HSE06-D3(BJ) single point in our DFT code, with a search for lower electronic states, 2 runs (188 to 192 atoms): 20 to 21 s each on one H200.", "ωB97M-V single point in our DFT code, with a search for lower electronic states (192 atoms): 58 s on one H200.", "HSE06-D3(BJ) single point in our DFT code, with a search for lower electronic states, 2 runs (200 to 204 atoms): 1,975 to 2,285 s each on 16 vCPUs (Intel Xeon).", "a run of our DFT code that needed more memory, 2 runs (200 to 204 atoms): 627 to 949 s each on 16 vCPUs (AMD EPYC, Intel Xeon).", "ωB97M-V single point in our DFT code, with a search for lower electronic states (200 atoms): 1,130 s on 32 vCPUs (AMD EPYC).", "ωB97M-V single point in our DFT code, with a search for lower electronic states, 3 runs (188 to 204 atoms): 59 to 70 s each on one H100.", "search for a molecule's low forms with the learned potential OrbMol-v2, 7 runs (2 to 31 atoms): 9 to 297 s each on 8 vCPUs (AMD EPYC, Intel Xeon).", "r²SCAN+rVV10 relaxation of a molecule in our DFT code, with the learned potential OrbMol-v2 choosing the steps, 9 runs (2 to 32 atoms): 12 to 183 s each on 16 vCPUs (AMD EPYC, Intel Xeon).", "r²SCAN+rVV10 single point of a molecule in our DFT code, with a search for lower electronic states, 6 runs (2 to 18 atoms): 29 to 57 s each on 8 vCPUs (AMD EPYC).", "rev-vdW-DF2 single point of a molecule in our DFT code, with a search for lower electronic states, 5 runs (2 to 18 atoms): 18 to 36 s each on 8 vCPUs (AMD EPYC).", "RPBE single point of a molecule in our DFT code, with a search for lower electronic states, 5 runs (2 to 18 atoms): 9 to 18 s each on 8 vCPUs (AMD EPYC).", "HSE06-D3(BJ) single point of a molecule in our DFT code, with a search for lower electronic states, 4 runs (2 to 14 atoms): 19 to 38 s each on 8 vCPUs (AMD EPYC).", "ωB97M-V single point of a molecule in our DFT code, with a search for lower electronic states, 3 runs (2 to 6 atoms): 61 to 80 s each on 8 vCPUs (AMD EPYC).", "r²SCAN+rVV10 single point of a molecule in our DFT code, with a search for lower electronic states, 3 runs (16 to 32 atoms): 43 to 111 s each on 16 vCPUs (AMD EPYC, Intel Xeon).", "rev-vdW-DF2 single point of a molecule in our DFT code, with a search for lower electronic states, 2 runs (16 to 32 atoms): 30 to 42 s each on 16 vCPUs (AMD EPYC, Intel Xeon).", "RPBE single point of a molecule in our DFT code, with a search for lower electronic states, 2 runs (16 to 32 atoms): 14 to 22 s each on 16 vCPUs (AMD EPYC).", "HSE06-D3(BJ) single point of a molecule in our DFT code, with a search for lower electronic states, 3 runs (16 to 32 atoms): 10 to 14 s each on one H200.", "ωB97M-V single point of a molecule in our DFT code, with a search for lower electronic states, 4 runs (14 to 32 atoms): 18 to 22 s each on one H200.", "HSE06-D3(BJ) single point in our DFT code, with a search for lower electronic states (188 atoms): 21 s on one H100.", "a run of our DFT code that needed more memory (14 atoms): 55 s on 8 vCPUs (AMD EPYC).", "r²SCAN+rVV10 single point of the bulk crystal in our DFT code, with a search for lower electronic states (8 atoms): 5 s on 16 vCPUs (AMD EPYC).", "rev-vdW-DF2 single point of the bulk crystal in our DFT code, with a search for lower electronic states (8 atoms): 5 s on 16 vCPUs (AMD EPYC).", "RPBE single point of the bulk crystal in our DFT code, with a search for lower electronic states (8 atoms): 4 s on 16 vCPUs (AMD EPYC).", "HSE06-D3(BJ) single point of the bulk crystal in our DFT code, with a search for lower electronic states (8 atoms): 56 s on 16 vCPUs (AMD EPYC).", "ωB97M-V single point of the bulk crystal in our DFT code, with a search for lower electronic states (8 atoms): 18 s on one H200."]}